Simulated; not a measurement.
{"formula": "LaPt2B2C", "space_group": "I4/mmm", "property": "surface energy and work function", "of": {"face": "(0 0 1)", "terminations": ["B, with 2 Pt at 1.20 Å beneath it as cut", "LaC, with B at 1.48 Å beneath it as cut"]}, "method": {"name": "r²SCAN on a slab", "program": "dft", "known_error": "In our r²SCAN tests, work functions were 0.2 eV too low on average and up to 0.7 (37 faces of 16 crystals), and five elements' mean surface energies within 21% of measurement; compounds' are untested."}, "notes": ["The surface stress is rough: in our test on one face of a metal, it went from 0.8 to 1.9 N/m with the mesh and the thickness.", "The cut breaks 26.5 La–Pt (3.32 Å) and 6.6 B–C (1.48 Å) bonds per nm², besides 33.2 La–B (3.12 to 3.89 Å) contacts, for the two new faces together.", "The slab's two sides differ, so its energy and stress are their means, and any pair of numbers is in the order of the terminations.", "The slab is bare and stoichiometric. A learned potential (PET-OMat) chose its cut and starting positions, from which r²SCAN relaxed it, with its middle held. A reconstruction may have been missed, and no other thickness was tried.", "The values leave out spin–orbit coupling."], "values": {"mean_surface_energy_J_per_m2": 1.81, "work_function_eV": [5.26, 2.33], "mean_tensile_surface_stress_averaged_over_directions_N_per_m": 1.0, "outer_atoms_move_out_from_slab_middle_A": [{"B": -0.41}, {"La": -0.03, "C": 0.0}]}, "structure": {"cell": {"a": 3.883, "c": 10.751}, "sites": [["La", "2a", 0, 0, 0], ["Pt", "4d", 0, 0.5, 0.25], ["B", "4e", 0, 0, 0.3619], ["C", "2b", 0, 0, 0.5]], "relaxed_in": "r²SCAN", "starting_structure": "a calculated one from the Materials Project", "slab": {"atoms": 18, "thickness_A": 16.1, "surface_cell": {"a": 3.88, "b": 3.88, "gamma": 90.0}}}, "ground_state": {"method": "r²SCAN", "program": "dft", "energy_above_hull_meV_per_atom": 20, "magnetic_order": "none"}, "notes_on_the_results": {"notes": ["Another cut of this face gives 1.63 J/m²."]}, "run_times": {"this_property": ["The learned potential PET-OMat, first guess at the structure, which DFT may not use (6 atoms): 10 s on 4 vCPUs (AMD EPYC).", "The learned potential PET-OMat, screening and relaxations of candidate slabs, 3 runs (at most 112 atoms): from 36 s (1 face) to 5.0 min (12 faces) on 16 vCPUs (AMD EPYC), summing to 6.6 min.", "r²SCAN relaxation in a fixed cell, 4 runs (cell with vacuum): from 17 s (18 atoms, 100 k-points, 6 steps) to 68 s (48 atoms, 30 k-points, 7 steps) on 16 vCPUs (AMD EPYC), summing to 2.8 min.", "r²SCAN single point, 6 runs: from 18 s (12 atoms, 1,300 k-points) to 77 s (48 atoms, 63 k-points, cell with vacuum) on 16 vCPUs (AMD EPYC), summing to 3.7 min.", "r²SCAN single point, 2 runs (6 atoms): 43 s (2,548 k-points) and 82 s (2,430 k-points) on 4 vCPUs (AMD EPYC).", "Together these used 3.6 vCPU-hours.", "These runs were for 4 cuts of its faces together."]}}